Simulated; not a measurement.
{"formula": "Tl2CeSe3", "space_group": "C2/m", "property": "Bader charges", "method": {"name": "r²SCAN+rVV10, with Bader's analysis of the density", "program": "our DFT code", "known_error": "In our tests on over 100 crystals, our DFT code's and VASP's mean charges of an element differed by 0.01 e in the median, and by about 0.3 e at most, in perchlorates, where our DFT code's match a calculation with all the electrons."}, "notes": ["Sites are numbered by element in the order of the structure's list, and are given only where an element's atoms differ by 0.05 e or more.", "A Bader charge is not an oxidation state: in a salt it's usually smaller, and in an alloy it also counts how the atoms share the space.", "Our own script averages the atoms' charges, and gives any maximum of the density on a bond between two like atoms of a non-metal or metalloid to those atoms.", "The values leave out spin–orbit coupling.", "The remaining notes are on the crystal's structure and ground state.", "r²SCAN leaves the 4f electron of trivalent Ce at the Fermi level, which can make an insulator a metal. A partly filled 4f shell has several states in r²SCAN, and a calculation can end in one that is up to 0.1 eV per atom above the lowest."], "caution": "The crystal's structure or ground state is in some doubt; see the notes after the results.", "values": {"mean_charges_e": {"Tl": 0.55, "Ce": 1.83, "Se": -0.97}, "charges_of_unlike_sites_e": {"Tl1": 0.56, "Tl2": 0.5, "Tl3": 0.56}, "mean_basin_volumes_Å3": {"Tl": 30.8, "Ce": 20.0, "Se": 33.4}}, "structure": {"cell": {"a": 7.57, "b": 12.833, "c": 7.85, "beta": 107.66}, "sites": [["Tl", "2a", 0, 0, 0], ["Tl", "2d", 0, 0.5, 0.5], ["Tl", "4g", 0, 0.348, 0], ["Ce", "4h", 0, 0.1694, 0.5], ["Se", "4i", 0.1981, 0, 0.7032], ["Se", "8j", 0.2389, 0.1859, 0.2774]], "relaxed_in": "r²SCAN+rVV10", "starting_structure": "a calculated one from the Alexandria database"}, "ground_state": {"method": "r²SCAN+rVV10", "program": "our DFT code", "energy_above_hull_meV_per_atom": 13, "magnetic_order": "none"}, "notes_on_the_results": {"notes": ["The remaining notes are on the crystal's structure and ground state.", "In r²SCAN+rVV10, a gap as narrow as this crystal's is often half the real one, or less.", "Its Ce comes out tetravalent, with no moment, which is doubtful in a compound without N, O, F or Cl: in our tests Ce was trivalent in all 30 such compounds that had a gap and a measured structure, though most of their formulas ask for that. So the real crystal, if it exists, may have moments on Ce, and then a narrower gap or none, whatever the method's usual error."]}, "run_times": {"this_property": ["Our DFT code, r²SCAN+rVV10 single point with Bader charges (12 atoms, 5×5×5 k-mesh): 39 s on 16 vCPUs (Intel Xeon)."]}}